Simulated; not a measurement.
{"formula": "Na2PuSnCl8", "space_group": "P2/m", "property": "band gap", "method": {"name": "HSE06, without phonons or spin–orbit coupling", "program": "dft", "known_error": "We have no test on such magnets, and in our tests on four magnetic dioxides of actinides HSE06 missed the measured gap by 0.3 eV on average."}, "notes": ["Whether the gap is direct is judged in the zone of the magnetic cell, which is twice as large as the crystal's primitive cell and folds its bands.", "Spin–orbit coupling, which is left out, splits a partly filled f shell, and may change this gap markedly.", "The remaining notes are on the crystal's structure and ground state.", "A partly filled 5f shell has several states in r²SCAN, and a calculation can end in one that is up to 0.1 eV per atom above the lowest, with another gap and another ranking of the magnetic orders.", "r²SCAN puts the filled 5f levels of plutonium too high and the empty ones too low, so the real gap may be much wider than r²SCAN's, as it was by 1.5 to 2 eV in our tests of three dioxides.", "r²SCAN+rVV10 can choose the wrong magnetic order, or give one to a crystal that really has none."], "caution": "The crystal's structure or ground state is in some doubt; see the notes after the results.", "values": {"band_gap_eV": 0.17, "gap_type": "direct", "least_direct_gap_eV": 0.17, "band_gap_with_spin_orbit_eV": null}, "structure": {"cell": {"a": 6.174, "b": 8.402, "c": 6.348, "beta": 92.06}, "sites": [["Na", "2i", 0, 0.255, 0], ["Pu", "1g", 0.5, 0, 0.5], ["Sn", "1h", 0.5, 0.5, 0.5], ["Cl", "2m", 0.2393, 0, 0.166], ["Cl", "2n", 0.2373, 0.5, 0.1627], ["Cl", "4o", 0.2684, 0.2397, 0.6506]], "relaxed_in": "r²SCAN+rVV10", "starting_structure": "a calculated one from the Alexandria database"}, "ground_state": {"method": "r²SCAN+rVV10", "program": "dft", "energy_above_hull_meV_per_atom": 94, "band_gap_eV": 0.19, "band_gap_with_spin_orbit_eV": 0.18, "magnetic_order": "antiferromagnetic"}, "notes_on_the_results": {"notes": ["HSE06 with spin–orbit coupling isn't set up here for magnets. The change that the coupling makes in r²SCAN+rVV10 would leave a gap of 0.17 eV, but what it does to this partly filled shell there needn't hold in HSE06.", "The remaining notes are on the crystal's structure and ground state.", "The ground state's moments on plutonium are the spins alone, without the orbital moments that spin–orbit coupling brings. The real moments on plutonium, and their order, may be quite different, or they may vanish."]}, "run_times": {"this_property": ["HSE06 single point with band energies, 4 runs (24 atoms, 12 k-points, bands at 5 k-points, spin-polarised): 19 to 37 min each on 32 vCPUs (Intel Xeon), summing to 99 min.", "PBEsol+U single point, 2 runs (24 atoms, 5 k-points, spin-polarised): 32 to 50 s each on 4 vCPUs (Intel Xeon).", "PBEsol+U search for the lowest filling of the orbitals (24 atoms, 5 k-points, spin-polarised, light settings): 3.9 min on 4 vCPUs (Intel Xeon).", "Together these used 53 vCPU-hours."]}}